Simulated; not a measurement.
{"formula": "KBiP2Se6", "space_group": "P2_1", "property": "lattice thermal conductivity", "of": {"temperature_K": 300}, "method": {"name": "the phonons' Boltzmann equation with three-phonon, four-phonon and isotope scattering, and wave-like tunnelling between branches, on forces from r²SCAN+rVV10", "program": "The DFT code, phono3py 4.13 and FourPhonon 1.3, with our own scripts for the force constants", "known_error": "In our test of r²SCAN near 300 K on 7 crystals with such strongly damped phonons, it was typically a factor of 1.4 from the measured value, and mostly too low."}, "notes": ["The conductivity is a mean over directions, for the perfect lattice as it is at 0 K, whether or not that survives to this temperature.", "The force constants were fitted to the forces in 142 randomly displaced supercells, with Born charges found by perturbation theory with r²SCAN.", "The strongest bonds set the cubic forces' share, which says little of a loosely held atom.", "The carriers' medians are weighted by the heat that each mode carries, and that of the free path needn't be the product of the other two. These medians follow whichever modes still carry the heat, so more scattering can raise them.", "Branches are counted from the lowest at each wavevector.", "The phonons' mesh has 315 wavevectors, and a listed mode's share of the heat is that of all its equivalent wavevectors together. The modes nearest Γ also stand for the longer waves that the mesh misses, so their shares, and those of the lowest frequencies, depend on the mesh. The four-phonon rates are sampled at random, so the lifetime and share of a mode that is scattered mostly that way can be far off.", "Tunnelling between branches is in the conductivity, and is left out of the shares of the heat and of the medians.", "An element's sites are numbered in the order in which the structure lists them.", "Wavevectors q are in the reciprocal axes of the conventional cell.", "The vibrations are calculated without spin–orbit coupling, which can shift them with such heavy atoms.", "The remaining notes are on the crystal's structure and ground state.", "Without spin–orbit coupling, the gap in r²SCAN+rVV10 of a compound of Pb, Bi or Po can be far wider than the real one, as it is in PbTe and Bi₂Te₃.", "With spin–orbit coupling a gap in r²SCAN+rVV10 is usually too narrow, so it needn't be nearer the real one than the gap without."], "caution": "Some of these results are doubtful; see the notes after them.", "structure": {"cell": {"a": 6.931, "b": 7.632, "c": 10.211, "beta": 91.35}, "sites": [["K", "2a", 0.1958, 0, 0.4968], ["Bi", "2a", 0.2898, 0.763, 0.9788], ["P", "2a", 0.1898, 0.2887, 0.8215], ["P", "2a", 0.3017, 0.5095, 0.6975], ["Se", "2a", 0.0777, 0.6939, 0.2652], ["Se", "2a", 0.0853, 0.7149, 0.7261], ["Se", "2a", 0.1463, 0.41, 0.0177], ["Se", "2a", 0.3353, 0.4206, 0.5021], ["Se", "2a", 0.4268, 0.0945, 0.8228], ["Se", "2a", 0.4373, 0.1003, 0.1904]], "relaxed_in": "r²SCAN+rVV10", "starting_structure": "a measured one from the Crystallography Open Database"}, "values": {"conductivity_W_per_m_K": 0.37, "conductivity_by_axis_W_per_m_K": {"a": 0.4, "b": 0.42, "c": 0.3}, "principal_conductivities_W_per_m_K": [0.28, 0.42, 0.42], "isotopically_pure_conductivity_W_per_m_K": 0.38, "conductivity_in_100_nm_grains_W_per_m_K": 0.32, "conductivity_by_axis_within_one_100_nm_grain_W_per_m_K": {"a": 0.33, "b": 0.37, "c": 0.26}, "frequency_below_which_heat_is_carried_in_100_nm_grains_cm-1": {"50%": 21, "90%": 75}, "percent_of_heat_by_the_lowest_three_branches_in_100_nm_grains": 76, "lattice_thermal_diffusivity_mm2_per_s": 0.27, "isochoric_heat_capacity_MJ_per_m3_K": 1.41, "heat_carriers": {"median_free_path_nm": 19, "median_speed_km_per_s": 1.4, "median_lifetime_ps": 10, "percent_of_heat_capacity_that_carries_half_the_heat": 0.29}, "frequency_below_which_heat_is_carried_cm-1": {"50%": 18, "90%": 60}, "percent_of_heat_by_frequency_cm-1": {"0 to 20": 54, "20 to 40": 31, "40 to 60": 5, "60 to 80": 3, "80 to 100": 1, "100 to 120": 2, "over 120": 4}, "percent_of_heat_by_branch": {"1": 25, "2": 32, "3": 24, "4": 4, "5": 1, "6": 1, "7 to 60": 13}, "modes_that_carry_the_most_heat": [{"branch": 3, "at": "q = (1/9, 0, 0)", "equivalent_wavevectors": 2, "frequency_cm-1": 15, "speed_km_per_s": 2.7, "lifetime_ps": 25, "percent_of_heat": 5.7}, {"branch": 2, "at": "q = (1/9, 0, 0)", "equivalent_wavevectors": 2, "frequency_cm-1": 9, "speed_km_per_s": 1.6, "lifetime_ps": 57, "percent_of_heat": 4.4}, {"branch": 1, "at": "q = (1/9, 0, 0)", "equivalent_wavevectors": 2, "frequency_cm-1": 7, "speed_km_per_s": 1.5, "lifetime_ps": 58, "percent_of_heat": 4.0}, {"branch": 3, "at": "q = (0, 0, 1/5)", "equivalent_wavevectors": 2, "frequency_cm-1": 16, "speed_km_per_s": 2.3, "lifetime_ps": 18, "percent_of_heat": 3.8}, {"branch": 3, "at": "q = (1/9, 1/7, 0)", "equivalent_wavevectors": 4, "frequency_cm-1": 24, "speed_km_per_s": 2.6, "lifetime_ps": 9.3, "percent_of_heat": 3.8}, {"branch": 3, "at": "q = (0, 1/7, 0)", "equivalent_wavevectors": 2, "frequency_cm-1": 18, "speed_km_per_s": 2.7, "lifetime_ps": 13, "percent_of_heat": 3.6}, {"branch": 2, "at": "q = (1/9, 1/7, 0)", "equivalent_wavevectors": 4, "frequency_cm-1": 15, "speed_km_per_s": 1.8, "lifetime_ps": 19, "percent_of_heat": 3.5}, {"branch": 2, "at": "q = (0, 1/7, 0)", "equivalent_wavevectors": 2, "frequency_cm-1": 12, "speed_km_per_s": 1.9, "lifetime_ps": 23, "percent_of_heat": 3.1}], "heat_capacity_weighted_anharmonic_linewidth_percent_of_frequency": 4.4, "cubic_forces_at_classical_thermal_displacements_percent_of_harmonic": 18, "four_phonon_percent_of_heat_carrying_phonons_scattering": 17, "tunnelling_percent_of_conductivity": 33}, "ground_state": {"method": "r²SCAN+rVV10", "program": "dft", "energy_above_hull_meV_per_atom": 0, "magnetic_order": "none"}, "notes_on_the_results": {"notes": ["The direction of the lowest principal value lies 19° from c.", "The conductivity would be 15% higher without four-phonon scattering, and unchanged in the relaxation-time approximation.", "Our own correction for the longest sound waves, which phono3py's mesh samples poorly, gives 14% of the conductivity.", "The grains' walls are taken to scatter every phonon. The conductivity in grains includes 0.12 W/(m K) of tunnelling, which was calculated again with the walls' scattering added to the modes' widths. The values by axis within one grain include tunnelling.", "Tunnelling isn't calculated again for the mean values without four-phonon scattering and with one isotope of each element, but is held at 0.12 W/(m K).", "By the fitted force constants, the lowest optical mode at Γ is 27 cm⁻¹, with 84% of its kinetic energy on Bi and 12% on Se; and the lowest mode of the waves that double the cell, at q = (0, 0, 1/2), is 19 cm⁻¹, moving the atoms mostly along a, with 50% of its kinetic energy on Se (11% on Se3 and 11% on Se5) and 42% on Bi. Under 40 cm⁻¹ the fit can be off by tens of cm⁻¹, and can hide a weak instability. A mode can be low because its atoms are heavy, so these shares needn't show which atom is held most loosely.", "At 300 K its phonons are strongly damped. Heat then also shifts their frequencies, which is left out, and can change the value by a third or more.", "A separate calculation of its harmonic spectrum, by frozen waves, found no imaginary mode at its own wavevectors."]}, "run_times": {"this_property": ["Drawing of randomly displaced supercells: 3 s on 4 vCPUs (Intel Xeon).", "r²SCAN+rVV10 single point, 146 runs: from 13 s (80 atoms, 4 k-points) to 2.0 min (100 atoms, 9 k-points) on 16 vCPUs, summing to 1.7 h.", "r²SCAN DFPT permittivity and Born charges with their ground state (20 atoms, 36 k-points, further k-points of its own for the field's response): 69 s on 16 vCPUs (Intel Xeon).", "phono3py and FourPhonon, phonon Boltzmann transport with three-phonon scattering and randomly sampled four-phonon processes, after a fit of force constants to given forces (20 atoms, 315 three-phonon q-points): 12 min on 16 vCPUs (AMD EPYC).", "Together these used 31 vCPU-hours."]}}